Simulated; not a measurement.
{"formula": "Gd3NiAlS7", "space_group": "P6_3", "property": "altermagnetism and spin splitting", "method": {"name": "r²SCAN", "program": "dft", "known_error": "Its classing of a given order agreed with a second analysis for all 137 antiferromagnets in our tests, so it is as sure as the calculated order and structure."}, "notes": ["The remaining notes are on the crystal's structure and ground state.", "r²SCAN can choose the wrong magnetic order, or give one to a crystal that really has none."], "caution": "The crystal's structure or ground state is in some doubt; see the notes after the results.", "structure": {"cell": {"a": 9.657, "c": 6.162}, "sites": [["Gd", "6c", 0.1553, 0.3765, 0], ["Ni", "2a", 0, 0, 0.3317], ["Al", "2b", "1/3", "2/3", 0.4248], ["S", "2b", "1/3", "2/3", 0.7862], ["S", "6c", 0.0912, 0.5686, 0.274], ["S", "6c", 0.0988, 0.2296, 0.5916]], "relaxed_in": "r²SCAN", "starting_structure": "a calculated one from the Open Quantum Materials Database"}, "values": {"is_altermagnet": false, "largest_spin_moment_within_a_sphere_μB": 6.98, "best_other_order_less_best_altermagnet_meV_per_magnetic_atom": -0.9}, "ground_state": {"method": "r²SCAN", "program": "dft", "energy_above_hull_meV_per_atom": 0, "magnetic_order": "antiferromagnetic"}, "notes_on_the_results": {"notes": ["In the calculated order, Ni spins are opposed in all of the Ni–Ni pairs at 3.08 Å. In the calculated order, Gd spins are opposed in 2/3 of the Gd–Gd pairs at 4.24 Å and in all at 4.42 Å. The real crystal's pattern can be another.", "It isn't an altermagnet, since a translation takes one spin's atoms to the other's, which makes the two spins' bands the same at every k-point. Of the orders that were searched, the best altermagnet lies 0.9 meV per Gd or Ni atom higher. That compares the best order of each sort on the structure and k-points of the search's rougher runs, and so leaves out what each gains by relaxing.", "The remaining notes are on the crystal's structure and ground state.", "Without a U, the gap in r²SCAN of a compound with moments on an open d shell can be several times too narrow."]}}